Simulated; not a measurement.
{"formula": "BaCrCl4", "space_group": "C2/m", "property": "relaxed structure and formation energy", "method": {"name": "r²SCAN+U+rVV10 (U = 1 eV on Cr)", "program": "dft", "known_error": "On oxides and halides with a U in our tests, it missed measured formation enthalpies by 0.03 eV per atom and volumes by 2% on average. Its competing phases and elements may have used any of our builds. Put on one zero, their energies agreed within 0.13 meV per atom in nine of ten, but about one magnetic run in fifty ended in another state."}, "notes": ["A learned potential took the relaxation's first steps, and DFT finished it. No distortion of lower symmetry was looked for, except any that an order of spins or orbitals brings, so the crystal may be unstable against one.", "The hull is built from a list of measured and predicted phases of these elements, in the same method. Most of those were relaxed by a learned potential and then loosely by DFT, which in a few left the potential's cell as it was.", "The energies of the metals with a U, and of O₂, F₂ and Cl₂, each have a shift that is fitted to measured formation enthalpies.", "The formation energy is relative to bcc Ba, Cr's fitted energy and Cl₂'s fitted energy.", "Our list of phases has no other structure of this formula, so none was compared.", "Its gap is called direct or indirect in the zone of the magnetic cell, which is twice as large as the crystal's primitive cell and folds its bands.", "In our tests on five chlorides and bromides, the gap in r²SCAN with a U was up to 1.5 eV too narrow.", "r²SCAN+U+rVV10 can choose the wrong magnetic order, or give one to a crystal that really has none."], "caution": "Some of these results are doubtful; see the notes after them.", "values": {"formation_energy_eV_per_atom": -2.094, "energy_above_hull_meV_per_atom": 57, "band_gap_eV": 2.71, "gap_is_direct": true, "least_direct_gap_eV": 2.71, "density_g_per_cm3": 3.2, "volume_Å3_per_atom": 28.68, "magnetic_order": "antiferromagnetic", "kind_of_order_is_decided_in_this_method": true, "net_moment_μB_per_formula_unit": 0.0, "dimensions_of_bonding": 3, "is_polar": false, "nearest_neighbours_Å": {"Cr–Cl": 2.38, "Ba–Cl": 3.14}, "neighbours": {"Ba": "8 Cl at 3.14 Å [BaCl₈ cube]", "Cr": "4 Cl at 2.38 Å [CrCl₄ square]", "Cl": "1 Cr at 2.38 Å and 2 Ba at 3.14 Å"}, "lowest_mixture_of_other_formulas": [{"formula": "BaCl2", "space_group": "Pnma", "share_of_atoms": 0.5, "formation_energy_eV_per_atom": -2.955, "structure_is_from": "the Materials Project"}, {"formula": "CrCl2", "space_group": "Cmc2_1", "share_of_atoms": 0.5, "formation_energy_eV_per_atom": -1.348, "structure_is_by_analogy": true}], "energy_above_that_mixture_meV_per_atom": 57}, "structure": {"cell": {"a": 7.501, "b": 7.003, "c": 6.826, "beta": 106.29}, "sites": [["Ba", "2a", 0, 0, 0], ["Cr", "2d", 0, 0.5, 0.5], ["Cl", "8j", 0.1691, 0.2615, 0.7237]], "relaxed_in": "r²SCAN+U+rVV10 (U = 1 eV on Cr)", "before_relaxation": {"source": "a calculated one from the Alexandria database", "space_group": "C2/m", "cell": {"a": 7.866, "b": 7.134, "c": 6.909, "beta": 107.51}, "sites": [["Ba", "2a", 0, 0, 0], ["Cr", "2d", 0, 0.5, 0.5], ["Cl", "8j", 0.1616, 0.2676, 0.7261]]}}, "notes_on_the_results": {"notes": ["Through its 8 Cl, Ba shares edges with 4 Ba and 2 Cr, and corners with 4 Cr. Through its 4 Cl, Cr shares edges with 2 Ba, and corners with 4 Ba.", "The CrCl₂ in the mixture lies 2 meV per atom below a measured form, which is in space group Pnnm (COD 2310476).", "Occupations of the d shells' natural orbitals, out of 1 for each spin, with U = 1 eV on Cr: Cr, majority 0.99 × 3, 0.96, 0.29 and minority 0.19, 0.06, 0.04 × 3.", "The electrons with a U may settle in several states, and this is the lowest that a search found in this cell."]}, "run_times": {"relaxation_and_ground_state": ["The learned potential PET-OMat, first guess at the structure, which DFT may not use (6 atoms): 7 s on 4 vCPUs (Intel Xeon).", "r²SCAN+U+rVV10 single point, 13 runs (spin-polarised): from 7 s (6 atoms, 50 k-points) to 14 s (12 atoms, 18 k-points, light settings) on 4 vCPUs (Intel Xeon), summing to 2.1 min.", "r²SCAN+U+rVV10 single point, 5 runs (spin-polarised): from 4 s (12 atoms, 24 k-points, light settings) to 11 s (12 atoms, 120 k-points) on 16 vCPUs (Intel Xeon), summing to 42 s.", "r²SCAN+U+rVV10 search for the lowest filling of the orbitals, 2 runs (spin-polarised, light settings): 13 s (6 atoms, 18 k-points) and 22 s (12 atoms, 8 k-points) on 4 vCPUs (Intel Xeon).", "r²SCAN+U+rVV10 relaxation (6 atoms, 50 k-points, spin-polarised, 6 steps): 22 s on 16 vCPUs (Intel Xeon).", "r²SCAN+U+rVV10 single point with band energies, 2 runs (12 atoms, 120 k-points, spin-polarised): 16 s (bands at 39 k-points) and 25 s (bands at 74 k-points) on 16 vCPUs (Intel Xeon).", "Together these used 39 vCPU-minutes."]}}